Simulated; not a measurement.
{"formula": "Ca6Bi2AsP", "space_group": "P2_1/c", "property": "Bader charges", "method": {"name": "r²SCAN+rVV10, with Bader's analysis of the density", "program": "our DFT code", "known_error": "In our tests on over 100 crystals, our DFT code's and VASP's mean charges of an element differed by 0.01 e in the median, and by about 0.3 e at most, in perchlorates, where our DFT code's match a calculation with all the electrons."}, "notes": ["A Bader charge is not an oxidation state: in a salt it's usually smaller, and in an alloy it also counts how the atoms share the space.", "Our own script averages the atoms' charges, and gives any maximum of the density on a bond between two like atoms of a non-metal or metalloid to those atoms.", "The values leave out spin–orbit coupling.", "The remaining notes are on the crystal's structure and ground state.", "Without spin–orbit coupling, the gap in r²SCAN+rVV10 of a compound of Pb, Bi or Po can be far wider than the real one, as it is in PbTe and Bi₂Te₃.", "With spin–orbit coupling a gap in r²SCAN+rVV10 is usually too narrow, so it needn't be nearer the real one than the gap without."], "values": {"mean_charges_e": {"Ca": 1.41, "Bi": -2.07, "As": -2.14, "P": -2.17}, "mean_basin_volumes_Å3": {"Ca": 16.4, "Bi": 65.0, "As": 45.3, "P": 42.5}}, "structure": {"cell": {"a": 7.514, "b": 7.875, "c": 13.065, "beta": 125.12}, "sites": [["Ca", "4e", 0.1447, 0.0444, 0.2525], ["Ca", "4e", 0.2504, 0.6944, 0.054], ["Ca", "4e", 0.3635, 0.1993, 0.0547], ["Bi", "4e", 0.2678, 0.0653, 0.7499], ["As", "2a", 0, 0, 0], ["P", "2d", 0.5, 0, 0.5]], "relaxed_in": "r²SCAN+rVV10", "starting_structure": "a calculated one from the Alexandria database"}, "ground_state": {"method": "r²SCAN+rVV10", "program": "our DFT code", "energy_above_hull_meV_per_atom": 6, "magnetic_order": "none"}, "run_times": {"this_property": ["Our DFT code, r²SCAN+rVV10 single point with Bader charges (20 atoms, 72 k-points): 31 s on 16 vCPUs (AMD EPYC)."]}}